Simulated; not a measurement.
{"film": "amorphous InGaZnO₄", "defect": "an oxygen vacancy", "method": "Plane-wave PAW DFT in VASP 6.6.1, with the potentials In_d, Ga_d_GW, Zn, O and H, at 450 eV, in a periodic amorphous cell of about 72 metal atoms, made self-consistent at the one k-point (¼, ¼, ¼). Each run begins with a rough one in PBEsol, which in a charged cell gives a BRMIX warning, as it starts from neutral atoms. Every run is a single point at a structure that r²SCAN relaxed in our DFT code, in a cell that a learned potential had quenched. A defect's structure is a minimum from a search about one site. It needn't be the lowest there, nor its charge the stable one. The cell has one defect for about 100 O, and a uniform background cancels any charge. Its O are matched to the perfect film's by the least movement, which also names any vacant site, and a distance from the defect is from the nearest of that site and its H. r²SCAN and LAK are meta-GGAs, and HSE06 is a screened hybrid. A quadrupole coupling, as NMR sees it, is C_Q = eQV_zz/h, where V_zz is the largest principal value in size of the electric field gradient at the nucleus, with the atoms at rest and no spin. η is that tensor's asymmetry, from 0 to 1, and near 1 the sign of C_Q means little. Q is 2.85783 for ²H, −25.58 for ¹⁷O, 772 for ¹¹⁵In, 107 for ⁷¹Ga and 122 for ⁶⁷Zn, in mb (Pyykkö, Mol. Phys. 116, 1328, 2018), the last good to 8%. The cores are frozen, so their polarisation is left out. The atoms described are any H, any hydroxyl's O, the nearest metal to any H on metal and, where electrons are trapped, the nearby metal or pair of metals whose spheres gain most s electrons in r²SCAN. Beside an H, those must also match the metals that hold the electrons in our DFT code. If that leaves no O or no metal, the most changed one is added, which is that within 4 Å whose 1s level the defect moves most, up or down. In, Ga and Zn count as bonded to O within 2.65, 2.35 and 2.5 Å, and to H within 2.45, 2.2 and 2.25, and H to O within 1.3.", "film's_making": "The film is modelled by 8 cubic, periodic and stoichiometric cells of 168 atoms, with no surface and no hydrogen of their own. A learned potential cooled each from a melt, at 10 K/ps from 1,900 to 700 K, at no pressure. r²SCAN relaxed the cells to zero pressure, though a cube keeps a shear stress of about 1 GPa, and aged them: it put a vacancy (neutral, and +2) or a proton at each O, or a hydride beside each metal atom, relaxed, undid that and relaxed again, and kept any form that was over 0.04 eV lower with no O–O or metal–metal bond. A wider search can still find lower ones. A sputtered or ALD film isn't made so, and its structure may differ.", "known_errors": "Against PySCF's r²SCAN with all electrons in 11 small molecules, the gradients at In, Ga and Zn were on average 10 to 12% too small with the usual potentials, and 2 to 4% with semicore ones, which free the next s and p shells. With either they were about 4% too small at O, and 3% too large at H. In four cells of amorphous InGaZnO₄, semicore potentials raised In's by 10%, Ga's by 9% and Zn's by 4%. No value here is corrected for that. In five defects' cells with the usual potentials, a cutoff of 600 eV or four k-points moved an element's in r²SCAN by under 1% on average. No larger cell was tried, and no second code has repeated a film.", "lab_check": "Against seven measured couplings of Zn, Ga and O in crystalline oxides and hydroxides, r²SCAN's median miss was 20%, which misses our bar of 15%, LAK's 20% and HSE06's 18%. r²SCAN's were 20 to 26% too small at three Ga, 43% at the one Zn, and up to 17% too large at three O. With semicore potentials, which we tried afterwards, its median miss was 18%. We found none at In or H, or in a film.", "series": "Quadrupole couplings: oxygen vacancies in amorphous InGaZnO₄", "cell": {"name": "cell 8, site 160", "atoms_with_no_defect": "In24 Ga24 Zn24 O96", "side_Å": 12.92, "film's_density_g/cm³": 5.84}, "charge": "+2", "metals_about_the_vacant_site_in_the_perfect_film": "Ga2Zn", "atoms_within_4_Å_of_the_defect_or_described_below,_by_their_numbers_in_this_cell,_xyz_in_Å": "the vacant site: 0.00 0.00 0.00; Ga 36: 0.11 0.55 -1.52; Zn 60: -1.01 0.18 1.65; O 86: -1.35 -0.52 -1.38; O 127: 1.88 -0.08 -1.51; O 130: 0.63 1.48 1.81; O 135: 0.19 2.29 -0.94; Zn 68: -0.83 -2.27 -0.59; O 89: -1.61 -1.70 1.11; O 144: 1.03 -2.47 -0.13; Ga 45: 2.44 -1.26 -0.19; Zn 58: 1.42 2.73 0.54; O 141: 2.79 -0.41 1.37; O 131: -2.89 0.65 1.23; O 120: 0.10 0.89 -3.32; Zn 67: -3.43 -1.06 0.43; O 77: -0.57 0.30 3.56; In 9: 1.83 0.47 3.26; Ga 46: -2.89 -0.11 -2.46; Zn 48: -3.38 1.97 -0.02", "about_this_form": ["The film doesn't go back once this defect is undone, so its changes include a lasting rearrangement."], "nuclei": [{"nucleus": "¹⁷O of atom 127", "is": "the most changed O within 4 Å", "neighbours_(and_how_many_O_each_metal_has)": "Ga at 1.86 Å (4 O), Ga at 1.88 Å (4 O), In at 2.20 Å (5 O)", "from_the_defect_Å": 2.41, "in_the_perfect_film": "Ga at 1.79 Å (4 O), In at 2.02 Å (5 O)", "moved_from_there_Å": 0.81, "in_the_perfect_film_in_r²SCAN": {"C_Q_MHz": -6.05, "η": 0.47}, "C_Q_MHz": {"r²SCAN": 6.05, "LAK": 5.65, "HSE06": 6.31}, "η": {"r²SCAN": 0.27, "LAK": 0.26, "HSE06": 0.28}}, {"nucleus": "⁷¹Ga of atom 45", "is": "the most changed metal within 4 Å", "neighbours": "O at 1.80, 1.86, 1.86 and 1.92 Å; nearest metal Ga at 2.72 Å", "from_the_defect_Å": 2.75, "in_the_perfect_film": "O at 1.79, 1.84, 1.86 and 1.90 Å; nearest metal Zn at 3.03 Å", "moved_from_there_Å": 0.85, "in_the_perfect_film_in_r²SCAN": {"C_Q_MHz": 19.1, "η": 0.48}, "C_Q_MHz": {"r²SCAN": 19.2, "LAK": 19.1, "HSE06": 19.7}, "η": {"r²SCAN": 0.69, "LAK": 0.69, "HSE06": 0.7}}], "other_atoms_within_4_Å": {"columns": "the atom (and its neighbours), its distance from the defect in Å, C_Q in MHz in the perfect film in r²SCAN, the same here in r²SCAN, LAK and HSE06, and η here in r²SCAN", "rows": ["Ga 36 (4 O) 1.62 14.3 -15.2 -15.2 -15.9 0.60", "Zn 60 (4 O) 1.94 21.0 -19.9 -20.2 -20.8 0.44", "O 86 (Ga2Zn) 2.00 3.82 5.09 4.80 5.25 0.66", "O 130 (InZn3) 2.42 -2.50 -2.02 -2.10 -2.01 0.43", "O 135 (Ga2Zn) 2.48 4.86 4.23 3.90 4.41 0.88", "Zn 68 (4 O) 2.49 18.7 17.8 18.0 18.1 0.88", "O 89 (GaZn3) 2.59 -2.44 1.89 1.83 1.94 0.46", "O 144 (Ga2Zn) 2.68 4.37 4.68 4.32 4.87 0.45", "Zn 58 (4 O) 3.13 30.4 -9.0 -9.1 -9.5 0.16", "O 141 (InGa2) 3.13 4.66 5.42 5.09 5.63 0.49", "O 131 (Zn4) 3.21 1.60 -1.69 -1.58 -1.74 0.69", "O 120 (In2Ga) 3.44 5.67 3.74 3.45 3.90 0.94", "Zn 67 (4 O) 3.62 -14.0 -16.3 -16.7 -16.9 0.81", "O 77 (InGaZn2) 3.62 2.62 -2.08 -1.88 -2.25 0.20", "In 9 (6 O) 3.77 -269 -222 -220 -234 0.56", "Ga 46 (4 O) 3.80 -9.1 14.6 14.7 15.2 0.51", "Zn 48 (4 O) 3.91 16.9 -24.1 -24.4 -25.3 0.61"]}, "run_times": ["r²SCAN ground state, with core levels and field gradients, in VASP, 2 runs (167 to 168 atoms): 453 to 492 s each on 16 vCPUs (AMD EPYC, Intel Xeon).", "LAK ground state, with core levels and field gradients, in VASP (167 atoms): 880 s on 16 vCPUs (Intel Xeon).", "HSE06 ground state, with core levels and field gradients, in VASP (167 atoms): 3,185 s on 16 vCPUs (Intel Xeon)."]}